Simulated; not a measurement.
{"property": "adsorption energy", "adsorbate": "SiHMe(OEt)2", "adsorbate_name": "diethoxy(methyl)silane", "adsorbate_formula": "C5H14O2Si", "surface": "bare Cu(111)", "series": ["Adsorption of SiHMe(OEt)2 on the metals, nitrides and oxides that meet in selective deposition, changing the surface"], "definition": "The energy of the slab with one adsorbate, less those of the relaxed clean slab and the free adsorbate, so that a negative one means binding. It has no zero-point, thermal or spin–orbit term.", "method": "Plane-wave PAW DFT, with a dipole correction and Gaussian smearing of 0.2 eV, extrapolated to none. r²SCAN+rVV10 relaxed the slabs at a cutoff of 570 eV with a shifted 2×2 mesh, and their energies are single points with a shifted 3×3 mesh. rev-vdW-DF2 and vdW-DF2 each relaxed the lowest structure and its references again, with no search of its own (so a looser form may be lower in it) and with the slab scaled to its own lattice, at 510 eV (570 for vdW-DF2). The free adsorbate is in a box, at Γ with 0.01 eV of smearing, relaxed from a conformer that the learned potential OrbMol chose. The DFT code's cutoffs are the middle of a smooth edge, and its single points have its search for lower electronic states. The slab's runs have no spin.", "slab": "The slab was cut from the bulk crystal, with 4 atomic layers. The lowest 2 are held at the bulk's places. Its pattern was then repeated in a wider cell. Its cell has 108 Cu, and one adsorbate on one side, which is 0.67 per nm².", "search": "The learned potential PET-MAD with D3 and another learned potential proposed poses from 240 starts and 48 further moves. DFT took a few steps in 10 trials, and went on to relax 5. The search was for the whole molecule, and didn't look for its reactions, whose products may lie much lower. Starts were put in contact, so a barrier may lie between the gas and a structure here.", "known_errors": "Against 16 measured energies of NH₃ and small organic molecules on Cu, Ag, Au and Pt, r²SCAN+rVV10 failed our check. It missed them by 0.22 eV on average (31% of their mean), always binding too strongly, and changes between like cases by 0.22 eV (42%). The other methods' errors in the energies were 11% in rev-vdW-DF2, 34% in vdW-DF2 and 55% in RPBE (4 cases). None of those adsorbates had Si. Against the RPA on its own structures, on Cu, Ru, Mo and TiN, r²SCAN+rVV10 bound molecules more strongly by 0.42 eV on average (44%, in 38 cases), and atoms and radicals by 0.45 eV (12%, in 17). rev-vdW-DF2 did so by 21% and 13%. In 70 random cases, two searches that were at least as thorough as this one differed by over 0.05 eV in five (by up to 1.2 eV, or about 50%), and in a sixth only one of them found a minimum with the molecule whole. So a lower structure is missed in a few per cent or more. In 25 cases, 1.3 to 2 times the area moved the energy by 0.02 eV on average (1%), and 0.19 at most. On ten metallic faces two more held layers moved CO's and O's energies by 0.06 eV on average (2%), and by 0.13 at most.", "adsorption_energy_eV": {"r²SCAN+rVV10": -1.18, "rev-vdW-DF2": -0.88, "vdW-DF2": -0.63}, "agreement": "The 3 functionals agree on the sign. They span 0.55 eV, or 47% of r²SCAN+rVV10's value.", "log10_of_the_desorption_rate_per_s": {"about": "Only an estimate, which takes the binding energy for the barrier. Its prefactor of 1e16 per second is assumed, and could be off by two or three powers of ten. Each 0.1 eV of error in the energy is about another, and r²SCAN+rVV10 mostly binds too strongly, so the true rate is probably higher, and may lie outside the range. A reaction may come first.", "150 °C": {"r²SCAN+rVV10": 2, "range_over_the_functionals": [2, 8]}, "300 °C": {"r²SCAN+rVV10": 6, "range_over_the_functionals": [6, 10]}}, "in_r²SCAN+rVV10": {"geometry": {"about": "A bond here is a distance within 0.4 Å of the sum of two covalent radii, or 0.3 Å with H.", "binding": "1 of its H is bonded to 1 Cu of the surface; 1 of its O is bonded to 1 Cu of the surface.", "bonds_to_the_surface": {"adsorbate H (which had bonds to 1 Si) to surface Cu": {"ang": [1.76], "bond_index_ICOBI": [0.06]}, "adsorbate O (which had bonds to 1 C and 1 Si) to surface Cu": {"ang": [2.2], "bond_index_ICOBI": [0.1]}}, "height_of_its_lowest_O_over_the_outermost_Cu_ang": 2.28, "its_most_changed_bonds_free_and_adsorbed_ang": {"Si–H": [[1.483, 1.523]], "C–O": [[1.427, 1.454], [1.426, 1.44]], "Si–O": [[1.641, 1.662], [1.641, 1.625]]}, "angles_free_and_adsorbed_deg": {"at its bonded O": [[122.2], [120.7]]}, "largest_move_in_the_slab_but_for_H_ang": {"Cu": 0.09}, "shortest_distance_to_its_periodic_images_ang": 6.41}, "parts_of_the_energy_eV": {"straining_the_slab": 0.05, "straining_the_adsorbate": 0.08, "between_its_periodic_images_without_the_slab": 0.0, "joining_the_two_in_those_shapes": -1.31}, "rVV10's_term_within_the_whole_eV": -0.64, "bader_charges_e": {"net_on_the_adsorbate's_atoms": 0.01, "at_its_closest_bonds_before_and_after": {"adsorbate H (which had bonds to 1 Si)": [-0.71, -0.68], "adsorbate O (which had bonds to 1 C and 1 Si)": [-1.42, -1.4], "surface Cu": [-0.03, 0.04]}}, "dipole_of_the_free_adsorbate_debye": 1.07, "work_function_clean_and_covered_eV": [4.94, 4.07], "d_band_centre_of_the_clean_site_from_the_fermi_level_eV": {"Cu": -2.6}, "other_relaxed_structures": [{"binding": "1 of its H is bonded to 1 Cu of the surface; 1 of its O is bonded to 1 Cu of the surface.", "closest_bonds": ["adsorbate H (which had bonds to 1 Si) to surface Cu, 1.77 Å", "adsorbate O (which had bonds to 1 C and 1 Si) to surface Cu, 2.22 Å"], "energy_from_the_same_zero_eV": -1.15}, {"binding": "1 of its H is bonded to 1 Cu of the surface; 2 of its O are each bonded to 1 Cu of the surface.", "closest_bonds": ["adsorbate H (which had bonds to 1 Si) to surface Cu, 1.85 Å", "adsorbate O (which had bonds to 1 C and 1 Si) to surface Cu, 2.26 Å"], "energy_from_the_same_zero_eV": -1.11}, {"binding": "1 of its H is bonded to 1 Cu of the surface.", "closest_bonds": ["adsorbate H (which had bonds to 1 Si) to surface Cu, 1.70 Å"], "energy_from_the_same_zero_eV": -1.04}, {"binding": "Its O is near enough to the surface's Cu for a long or partial bond.", "closest_bonds": ["adsorbate O (which had bonds to 1 C and 1 Si) to surface Cu, 2.48 Å"], "energy_from_the_same_zero_eV": -0.92}], "structure": {"about": "In Å, from the slab's nearest atom, with z along the outward normal.", "cell_ang": [[13.081, 0.0, 0.0], [-6.541, 11.329, 0.0], [0.0, 0.0, 30.0]], "adsorbate": ["Si -0.15 0.87 2.92", "H 0.07 -0.09 1.76", "C -1.78 0.60 3.72", "H -1.91 -0.46 3.96", "H -2.59 0.90 3.05", "H -1.87 1.17 4.65", "C 2.86 -0.92 3.49", "C 2.42 0.52 3.60", "O 1.04 0.60 4.00", "H 3.91 -0.97 3.20", "H 2.28 -1.44 2.72", "H 2.72 -1.44 4.44", "H 3.00 1.05 4.37", "H 2.58 1.05 2.65", "C 1.29 4.04 3.45", "C -0.09 3.58 3.05", "O -0.01 2.37 2.23", "H 1.91 4.21 2.56", "H 1.78 3.32 4.10", "H 1.21 4.99 3.98", "H -0.72 3.37 3.92", "H -0.60 4.32 2.43"], "nearest_atoms_of_the_slab": ["Cu 0.00 0.00 0.00", "Cu 0.00 2.56 0.04", "Cu 2.20 3.81 -0.06", "Cu 0.00 5.08 -0.07", "Cu 2.22 1.28 -0.08", "Cu 2.20 -1.26 -0.06", "Cu -2.21 3.81 -0.07", "Cu 0.00 -2.52 -0.06", "Cu -2.20 -1.25 -0.06", "Cu -2.22 1.28 -0.08", "Cu 2.18 6.32 -0.04", "Cu 4.37 0.02 -0.05", "Cu -2.18 6.32 -0.05", "Cu 4.37 2.54 -0.05", "Cu 2.18 -3.76 -0.05", "Cu 4.37 -2.50 -0.05", "Cu -4.37 0.02 -0.04", "Cu 4.36 5.06 -0.04"]}}, "as_the_other_functionals_relaxed_it": {"rev-vdW-DF2": {"lattice_longer_by_percent": 1.3, "bond_from_its_H_to_Cu_ang": 1.83}, "vdW-DF2": {"lattice_longer_by_percent": 5.4, "binding": "Its O is near enough to the surface's Cu for a long or partial bond.", "distance_from_its_O_to_Cu_ang": 2.63}}, "orbital_levels_from_the_vacuum_eV": {"about": "An empty level within 1.2 eV of the vacuum is left out.", "r²SCAN+rVV10": {"free_adsorbate": {"highest_filled": -6.74}}}, "runs_below": "They are those on the slab with its adsorbate, and any that ran out of memory. The references' had like inputs, and are left out with their warnings. The first steps were stopped after six on purpose, which the DFT code can call a failure.", "run_times": ["run in the DFT code that needed more memory, 2 runs: 40 to 224 s each on 8 vCPUs (AMD EPYC).", "relaxations with a learned potential, and not DFT (130 atoms): 46 s on one shared H100.", "search for poses with the learned potential PET-MAD-S 1.6.0 and D3 (130 atoms): 2,522 s on 16 vCPUs (AMD EPYC).", "r²SCAN+rVV10 first steps from several poses in the DFT code, 3 runs (130 atoms): 1,928 to 3,094 s each on 8 vCPUs (AMD EPYC).", "r²SCAN+rVV10 relaxation, 5 runs (130 atoms): 185 to 1,830 s each on 8 vCPUs (AMD EPYC).", "r²SCAN+rVV10 single point, 5 runs (130 atoms): 539 to 1,223 s each on 16 vCPUs (AMD EPYC).", "rev-vdW-DF2 relaxation (130 atoms): 1,970 s on 8 vCPUs (AMD EPYC).", "rev-vdW-DF2 single point (130 atoms): 115 s on 16 vCPUs (AMD EPYC).", "vdW-DF2 relaxation (130 atoms): 868 s on 16 vCPUs (AMD EPYC).", "vdW-DF2 single point (130 atoms): 157 s on 32 vCPUs (AMD EPYC)."]}